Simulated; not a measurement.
{"formula": "Mg2ZnN2", "space_group": "I4/mmm", "property": "large polarons", "method": {"name": "r²SCAN, by Fröhlich's model and Feynman's solution of it, from the band masses, the Born charges and the vibrations at Γ", "program": "dft", "known_error": "In our tests on six simple semiconductors and halides, the electrons' coupling lay within 20% of the value that follows from measurements in five (listed by Devreese, arXiv:cond-mat/0004497) and was half of it in CuCl (whose measured phonon we took from memory), and holes, edges of d or f bands and compounds of Pb, Bi or Po weren't tested."}, "notes": ["Masses are in electron masses, at the polar phonons' energy from each band edge, and α is the Fröhlich coupling. The model leaves out short-range forces, which can trap a carrier whatever its α.", "Here k is in the reciprocal vectors of the cell that is given."], "caution": "Some of these results are doubtful; see the notes after them.", "values": {"electron_frohlich_coupling": 0.757, "electron_polaron_binding_meV": 53, "electron_polaron_mass_m_e": 0.51, "hole_frohlich_coupling": 1.39, "hole_polaron_binding_meV": 99, "hole_polaron_mass_m_e": 1.5, "mean_longitudinal_polar_phonon_meV": 70}, "structure": {"cell": {"a": 3.128, "c": 12.132}, "sites": [["Mg", "4e", 0, 0, 0.3277], ["Zn", "2a", 0, 0, 0], ["N", "4e", 0, 0, 0.1504]], "relaxed_in": "r²SCAN", "starting_structure": "a calculated one, made by putting other elements into a structure from the Materials Project or the Crystallography Open Database and relaxing it with the learned potential PET-OMat"}, "ground_state": {"method": "r²SCAN", "program": "dft", "energy_above_hull_meV_per_atom": 62, "magnetic_order": "none"}, "notes_on_the_results": {"notes": ["ε∞ is 6.22 and ε₀ is 12.4, and 1/ε∞ − 1/ε₀, as a mean over directions, is 0.0808. The longitudinal polar modes that screen most lie between 55 and 98 meV.", "Electrons, at a point near k = (0.44, 0, 1): the conductivity mass is 0.44, and α uses ⟨√m⟩² = 0.44. Summed over the polar modes, α is 0.76, and with a mean phonon of 70 meV the length √(ħ/2mω) is 11.1 Å. The polaron is bound by 53.4 meV, and its mass is 0.51.", "Holes, at a point near k = (0.17, 0, 1): the conductivity mass is 1.0, and α uses ⟨√m⟩² = 1.5. Summed over the polar modes, α is 1.39, and with a mean phonon of 70 meV the length √(ħ/2mω) is 6.1 Å. The polaron is bound by 98.7 meV, and its mass is 1.5. With the band's anisotropy, the coupling adds to the polaron's mass, to first order, as α = 2.15 would in a round band. By direction and band, the masses run from about 0.40 to 25 or more, so one mass stands for them only roughly.", "Each band within 0.12 eV of an edge is calculated out to 0.4 Å⁻¹ from it, and interpolated smoothly between the calculated directions. The conductivity mass is from the carriers' mean squared speed in those bands, by Boltzmann's weights. Their kT is set to two fifths of the phonons' energy, so that a parabolic band's current would be carried at that energy.", "For the coupling and the range of masses, a band is taken as a parabola in each direction, which understates α and the polaron's mass where it flattens further out. Where it doesn't reach the phonons' energy, the parabola is fitted where it comes nearest to that, and is rough. In the coupling, a split-off band counts by its Boltzmann factor at 300 K, or is left out if it's over 0.04 eV away and flat in some direction. A polaron's mass is the conductivity mass times the factor that Feynman's whole solution gives for the ellipsoid that best fits its band.", "With so narrow a calculated gap, ε∞ and a light band's mass can be far off, and the polarons' values with them.", "The remaining notes are on the crystal's structure and ground state.", "The crystal lies 62 meV per atom above another structure of this formula, one from our own calculations in space group I4/mmm too but with its atoms arranged differently.", "At its size, the gap in r²SCAN is typically 20 to 40% too narrow, by our tests, and can be under half the real one."]}, "run_times": {"this_property": ["r²SCAN DFPT Γ-point phonons, permittivity and Born charges with their ground state (5 atoms, 400 k-points, further k-points of its own for the field's response): 14 s on 16 vCPUs (AMD EPYC).", "r²SCAN single point with band energies, 5 runs (5 atoms, 400 k-points): from 4 s (bands at 1 k-point) to 9 s (bands at 99 k-points) on 4 vCPUs, summing to 35 s.", "Together these used 6.1 vCPU-minutes."]}}